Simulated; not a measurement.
{"material": "amorphous SiO₂/largely crystalline HfO₂ with an oxide layer of Te", "family": "dipole layers between amorphous silica and largely crystalline hafnia", "design": {"dopant": "Te", "codopant": null, "share": 50}, "added_cations_1e14_per_cm2": {"Te": 7.26}, "method": "Learned potentials made this structure. NEP89 quenched the two films, and PET-MAD relaxed them, and then, with every mass set to 25 u, melted the middle of the stack at 5000 K, held it at 3200 K for 4.5 ps, cooled it to 1400 K in 9 ps and then to 100 K, and relaxed it. r²SCAN at 500 eV (PAW, Γ point, dipole correction) then relaxed it for up to 12 steps, towards 0.12 eV/Å. Atoms tagged 0 stayed where the potentials put them, and those tagged 2 moved as one body. The undoped stacks' and crystalline oxides' values were calculated beforehand in the DFT code, with the same PAW files. A threshold shift is the vacuum step of a blank, which is the same stack with a layer of HfO₂, less this stack's.", "check_against_measurements": "This method missed its check: for six elements, differences between mean shifts were 0.32 V off, where 0.25 was allowed and predicting no change gives 0.44. That supports a large change's direction, and not its size. The other quantities are unchecked. No measured shift was compared for Te.", "limits": "There is no silicon channel, gate metal or fixed charge, and the layer was put at the interface by hand. The potentials have no explicit long-range electrostatics. PET-MAD's energies favour large dipoles more than r²SCAN's do, so it probably exaggerates differences between layers. The slab's free faces can set its gap. The melt's height is fixed by an assumed volume for each oxide, which the added thickness mostly repeats.", "note": "This is one small glass. Its step scatters from glass to glass by 0.6 to 1.2 V, depending on the layer, so only the mean of many is a prediction. A state's shares are as the DFT code divides it among the atoms, and another division would give other shares.", "zero_of_the_shifts": "The blank only adds HfO₂ to HfO₂, which should shift nothing, yet its vacuum step lies 0.26 ± 0.05 V from that of the stack with no layer, for an unknown cause. So the zero of these shifts is unsure by about that much, and those from the blank were mostly more negative than the measured ones.", "threshold_shift_of_all_cells_V": {"mean": -0.907, "standard_error": 0.072, "cells": 128, "mean_from_the_stack_with_no_layer": -0.642}, "r2SCAN": {"vacuum_step_hafnia_less_silica_eV": -0.198, "slab_gap_eV": 2.544, "highest_filled_state_shares": {"O": 0.79, "Si": 0.0, "Hf": 0.04, "Te": 0.17}, "lowest_empty_state_shares": {"O": 0.42, "Si": 0.02, "Hf": 0.01, "Te": 0.55}, "threshold_shift_V": -0.753, "largest_force_left_eV_per_angstrom": 0.283, "dopants": {"Te": {"effective_coordination_number": 3.44, "oxygen_bond_angstrom": 1.943, "share_of_its_oxygens_on_Si": 0.26, "share_of_its_oxygens_on_Hf": 0.59}}, "Si_O_Si_bridges": 43, "oxygens_on_one_Si": 10, "O_O_bonds": 0}, "structure_from_the_learned_potentials": {"cell_angstrom": [10.5, 10.5, 30.0], "elements": "O O O O Si O O Si O O O Si O O Si O O Si O O O O O O O O O O Si O Si O Si O O Si O Si O O O O Si O Si O O Si O O Si Si Si O O Si O O O O O Si Si O Si Si O Si Si Si O O O O O O O O O O Hf Hf Hf Hf Hf O Hf O O Hf Hf O O O O O O O O Hf O O O Hf Hf O Hf O O Hf Hf O Hf O O Hf O O O O O O Hf O O Hf Hf Hf O O Hf Hf Hf O Hf O O O O O O O O O Te Te Te O O Te Te O O O O O O O O O Te O O O O Te O Te", "tags": "010000101011000010001100101101100111011101101010101010001111111000110110212121212221211122121222221122121221111222212111122112112111222211111221111111111111111111111111", "positions_angstrom": [[1.927, 1.31, 7.622], [8.286, 9.152, 12.654], [3.949, 4.829, 5.851], [0.362, 1.265, 5.501], [1.901, 1.433, 5.989], [4.692, 8.739, 5.367], [5.671, 9.302, 14.23], [2.369, 4.428, 5.981], [1.486, 1.896, 12.239], [0.579, 6.617, 7.425], [0.979, 4.392, 11.654], [6.142, 6.876, 10.122], [9.398, 4.539, 7.202], [5.057, 4.369, 8.052], [8.849, 8.543, 6.047], [2.846, 0.21, 5.475], [0.489, 0.304, 14.042], [0.757, 1.27, 8.739], [10.086, 7.746, 5.326], [2.122, 8.178, 5.846], [9.089, 1.051, 11.728], [1.088, 9.26, 11.975], [7.41, 8.107, 5.414], [7.438, 3.297, 8.427], [5.674, 2.919, 10.301], [5.612, 6.641, 6.661], [5.088, 7.759, 9.232], [2.568, 8.134, 10.204], [5.364, 5.053, 6.621], [8.885, 3.855, 11.336], [4.54, 2.835, 11.448], [6.166, 9.104, 7.485], [8.04, 3.655, 6.95], [3.175, 3.398, 10.812], [10.337, 5.194, 9.498], [8.85, 8.373, 9.254], [9.86, 1.13, 7.934], [0.832, 1.875, 13.727], [4.299, 1.282, 11.818], [0.857, 2.533, 9.753], [2.357, 2.89, 5.428], [8.471, 9.833, 9.909], [1.261, 9.459, 13.588], [6.804, 4.389, 6.14], [1.638, 3.008, 11.093], [1.598, 4.3, 7.437], [4.298, 9.206, 11.794], [5.981, 8.136, 6.177], [6.591, 0.189, 11.608], [1.528, 5.65, 5.226], [5.043, 10.493, 11.219], [9.491, 1.085, 6.347], [6.164, 3.952, 9.164], [8.904, 10.156, 5.895], [3.611, 9.394, 7.673], [0.962, 7.053, 5.908], [5.002, 3.616, 12.796], [10.368, 8.134, 9.834], [7.644, 7.507, 9.963], [1.099, 10.424, 9.611], [6.52, 5.344, 9.868], [8.14, 10.269, 11.426], [3.709, 7.747, 11.383], [8.875, 8.168, 7.621], [4.966, 9.235, 8.564], [0.256, 5.11, 7.94], [5.108, 6.837, 11.4], [10.04, 4.968, 11.068], [3.306, 9.262, 6.074], [1.165, 8.992, 10.359], [5.029, 10.444, 9.6], [8.444, 2.309, 6.127], [2.549, 6.584, 24.712], [2.401, 8.003, 20.542], [2.545, 1.335, 24.714], [2.436, 4.017, 17.088], [6.047, 9.025, 24.77], [4.388, 0.281, 19.144], [4.294, 1.375, 22.76], [4.064, 7.307, 15.327], [9.548, 5.213, 23.24], [4.297, 2.628, 24.344], [0.798, 7.877, 24.342], [3.056, 5.511, 15.854], [7.796, 7.878, 24.342], [7.778, 8.345, 19.108], [1.049, 6.489, 13.15], [9.613, 2.744, 20.614], [7.796, 1.377, 22.759], [0.798, 2.627, 24.343], [0.758, 1.655, 20.621], [2.548, 9.025, 24.774], [0.763, 0.034, 19.378], [0.799, 4.099, 22.954], [0.793, 1.376, 22.758], [2.548, 3.776, 24.772], [9.546, 6.582, 24.712], [7.794, 6.627, 22.757], [1.304, 2.65, 18.854], [0.623, 6.764, 20.719], [6.046, 6.584, 24.712], [9.548, 3.773, 24.765], [9.439, 0.252, 21.118], [2.55, 10.463, 23.245], [9.45, 9.56, 19.393], [6.047, 1.335, 24.714], [6.047, 5.214, 23.241], [2.793, 6.983, 12.463], [9.536, 5.583, 21.148], [7.808, 6.82, 20.574], [4.39, 1.656, 20.664], [7.797, 9.35, 22.954], [6.047, 10.464, 23.244], [9.548, 9.022, 24.765], [6.048, 3.775, 24.769], [7.89, 1.825, 20.703], [4.295, 6.625, 22.755], [1.616, 5.33, 14.583], [4.402, 8.283, 19.019], [2.719, 0.147, 21.014], [5.976, 5.478, 21.126], [4.297, 4.098, 22.955], [4.297, 7.876, 24.342], [6.03, 0.223, 21.105], [4.322, 5.491, 19.07], [7.798, 2.628, 24.343], [6.065, 9.443, 19.455], [6.073, 4.246, 19.461], [4.297, 9.348, 22.955], [2.536, 5.48, 21.056], [2.69, 4.112, 19.422], [4.292, 6.852, 20.575], [9.549, 10.463, 23.242], [0.801, 9.35, 22.956], [2.548, 5.213, 23.242], [7.797, 4.1, 22.953], [6.025, 7.97, 20.884], [0.934, 5.491, 19.016], [6.119, 2.85, 20.998], [7.751, 0.379, 19.24], [2.576, 2.744, 20.955], [9.548, 1.331, 24.715], [0.796, 6.624, 22.758], [2.837, 9.587, 14.092], [7.71, 1.094, 17.357], [0.297, 6.432, 17.499], [5.503, 3.09, 14.614], [7.521, 5.568, 19.077], [0.162, 7.934, 18.584], [4.131, 9.149, 15.448], [1.36, 2.273, 16.866], [4.369, 3.012, 19.113], [7.652, 0.834, 14.347], [9.305, 0.023, 17.362], [9.616, 8.087, 20.851], [4.8, 4.615, 15.388], [2.612, 0.959, 16.952], [0.627, 8.108, 14.216], [1.826, 2.513, 14.789], [7.257, 3.655, 14.505], [8.304, 2.571, 12.715], [9.908, 6.259, 12.011], [7.322, 2.712, 18.732], [6.421, 10.159, 17.162], [9.897, 2.732, 13.738], [7.617, 9.504, 14.465], [2.02, 6.886, 16.947], [2.733, 9.579, 19.302]]}, "structure_after_r2SCAN": {"cell_angstrom": [10.5, 10.5, 30.0], "elements": "O O O O Si O O Si O O O Si O O Si O O Si O O O O O O O O O O Si O Si O Si O O Si O Si O O O O Si O Si O O Si O O Si Si Si O O Si O O O O O Si Si O Si Si O Si Si Si O O O O O O O O O O Hf Hf Hf Hf Hf O Hf O O Hf Hf O O O O O O O O Hf O O O Hf Hf O Hf O O Hf Hf O Hf O O Hf O O O O O O Hf O O Hf Hf Hf O O Hf Hf Hf O Hf O O O O O O O O O Te Te Te O O Te Te O O O O O O O O O Te O O O O Te O Te", "tags": "010000101011000010001100101101100111011101101010101010001111111000110110212121212221211122121222221122121221111222212111122112112111222211111221111111111111111111111111", "positions_angstrom": [[1.927, 1.31, 7.622], [8.23, 9.244, 12.618], [3.949, 4.829, 5.851], [0.362, 1.265, 5.501], [1.901, 1.433, 5.989], [4.692, 8.739, 5.367], [5.646, 9.5, 14.211], [2.369, 4.428, 5.981], [1.45, 1.866, 12.177], [0.579, 6.617, 7.425], [1.02, 4.374, 11.653], [6.198, 6.927, 10.136], [9.398, 4.539, 7.202], [5.057, 4.369, 8.052], [8.849, 8.543, 6.047], [2.846, 0.21, 5.475], [0.441, 0.316, 14.006], [0.757, 1.27, 8.739], [10.086, 7.746, 5.326], [2.122, 8.178, 5.846], [9.074, 1.145, 11.662], [1.074, 9.301, 11.965], [7.41, 8.107, 5.414], [7.438, 3.297, 8.427], [5.688, 3.045, 10.356], [5.612, 6.641, 6.661], [5.115, 7.779, 9.245], [2.626, 8.192, 10.217], [5.364, 5.053, 6.621], [8.899, 3.958, 11.324], [4.505, 2.919, 11.45], [6.166, 9.104, 7.485], [8.04, 3.655, 6.95], [3.15, 3.352, 10.713], [10.38, 5.232, 9.505], [8.903, 8.399, 9.257], [9.86, 1.13, 7.934], [0.753, 1.878, 13.648], [4.352, 1.358, 11.832], [0.818, 2.555, 9.712], [2.357, 2.89, 5.428], [8.546, 9.873, 9.874], [1.264, 9.476, 13.585], [6.804, 4.389, 6.14], [1.622, 2.989, 11.05], [1.598, 4.3, 7.437], [4.374, 9.268, 11.782], [5.981, 8.136, 6.177], [6.619, 0.294, 11.472], [1.528, 5.65, 5.226], [5.061, 10.572, 11.183], [9.491, 1.085, 6.347], [6.183, 3.998, 9.164], [8.904, 10.156, 5.895], [3.611, 9.394, 7.673], [0.962, 7.053, 5.908], [4.796, 3.794, 12.783], [10.424, 8.146, 9.801], [7.692, 7.565, 9.99], [1.127, 10.441, 9.608], [6.572, 5.418, 9.78], [8.159, 10.34, 11.371], [3.778, 7.81, 11.4], [8.875, 8.168, 7.621], [4.966, 9.235, 8.564], [0.256, 5.11, 7.94], [5.186, 6.894, 11.418], [10.104, 5.027, 11.095], [3.306, 9.262, 6.074], [1.201, 9.013, 10.375], [4.984, 10.483, 9.56], [8.444, 2.309, 6.127], [1.993, 6.731, 24.454], [1.825, 8.181, 20.21], [1.989, 1.482, 24.456], [2.095, 4.217, 17.022], [5.491, 9.171, 24.512], [3.884, 0.469, 18.915], [3.738, 1.521, 22.502], [4.283, 7.598, 15.697], [8.992, 5.36, 22.982], [3.741, 2.774, 24.086], [0.242, 8.023, 24.084], [3.192, 5.888, 16.323], [7.24, 8.024, 24.084], [7.228, 8.537, 18.859], [1.208, 6.477, 13.255], [9.035, 2.904, 20.479], [7.24, 1.524, 22.501], [0.242, 2.773, 24.085], [0.179, 1.826, 20.368], [1.992, 9.172, 24.516], [0.213, 0.254, 19.068], [0.243, 4.245, 22.696], [0.237, 1.522, 22.5], [1.992, 3.922, 24.514], [8.99, 6.728, 24.454], [7.238, 6.773, 22.499], [0.579, 2.994, 18.652], [0.137, 6.864, 20.48], [5.49, 6.73, 24.454], [8.992, 3.919, 24.507], [8.855, 0.356, 20.798], [1.994, 10.61, 22.987], [8.909, 9.774, 18.948], [5.491, 1.481, 24.456], [5.491, 5.36, 22.983], [2.875, 7.038, 12.47], [8.987, 5.762, 20.895], [7.334, 6.999, 20.276], [3.848, 1.82, 20.43], [7.241, 9.496, 22.696], [5.491, 10.61, 22.986], [8.992, 9.168, 24.507], [5.492, 3.922, 24.511], [7.35, 1.949, 20.48], [3.739, 6.771, 22.497], [1.94, 5.602, 14.782], [3.877, 8.471, 18.791], [2.16, 0.296, 20.727], [5.305, 5.6, 20.821], [3.741, 4.244, 22.697], [3.741, 8.022, 24.084], [5.499, 0.381, 20.879], [3.761, 5.74, 18.558], [7.242, 2.774, 24.085], [5.517, 9.592, 19.257], [5.538, 4.409, 19.195], [3.741, 9.494, 22.697], [2.026, 5.645, 20.764], [2.092, 4.264, 19.194], [3.76, 7.033, 20.282], [8.993, 10.61, 22.984], [0.245, 9.496, 22.698], [1.992, 5.359, 22.984], [7.241, 4.246, 22.695], [5.503, 8.1, 20.655], [0.376, 5.903, 18.644], [5.604, 2.998, 20.714], [7.133, 0.564, 18.933], [2.003, 2.868, 20.701], [8.992, 1.478, 24.457], [0.24, 6.771, 22.5], [2.827, 9.579, 14.043], [6.984, 1.343, 17.124], [0.05, 6.836, 17.004], [5.395, 3.328, 14.589], [6.949, 5.764, 18.825], [-0.54, 8.451, 17.647], [4.158, 9.441, 15.519], [0.968, 2.608, 16.646], [3.813, 3.24, 18.94], [7.532, 0.986, 14.216], [8.646, 0.449, 17.013], [9.236, 8.206, 20.25], [4.763, 4.757, 15.572], [2.122, 1.279, 17.003], [0.622, 8.117, 14.196], [1.703, 2.622, 14.686], [7.137, 3.862, 14.354], [8.248, 2.648, 12.624], [10.04, 6.286, 12.067], [6.83, 2.906, 18.442], [5.854, 10.194, 16.953], [9.824, 2.752, 13.656], [7.58, 9.668, 14.416], [1.847, 7.311, 16.917], [2.166, 9.791, 18.996]]}, "run_times": ["melt and quench of 2 cells with the learned potential PET-MAD, 64 runs (168 atoms): 2,813 to 6,024 s each on 4 vCPUs (AMD EPYC, Intel Xeon).", "r²SCAN relaxation, 128 runs (168 atoms): 122 to 810 s each on 16 vCPUs (AMD EPYC, Intel Xeon).", "HSE06 single point, 4 runs (168 atoms): 427 to 714 s each on 16 vCPUs (AMD EPYC, Intel Xeon)."]}